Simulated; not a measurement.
{"fragment": "CH3CH2O", "formula": "C2H5O", "covered_by": "cod*, 2 in the cell, or 1.3 a nm²", "abbreviations": {"cod": "1,5-cyclooctadiene, C8H12"}, "face": "Ru(0001)", "about": "Part of a network of reactions for the thermal atomic layer deposition of Ru on itself. The slab was cut from the crystal at rev-vdW-DF2's lattice (a = 2.711, c = 4.276 Å), and is 6.4 Å thick, with its lowest 50% of atoms held. In rev-vdW-DF2's tests of this slab with Cl, CO and an adatom, a finer k-mesh than the energies' moved an energy of adsorption by up to 0.01 eV (0.5%), a wider cell (where the site was the same) by 0.01 eV (0.6%), and more held layers by 0.07 eV (3.3%), where the percentages are of those energies' mean size.", "method": "Plane-wave PAW DFT in our DFT code. rev-vdW-DF2 made the structures and vibrations, from starts that learned potentials proposed, and r²SCAN+rVV10, optB88-vdW and RPBE are single points on those structures. optB88-vdW is close kin to rev-vdW-DF2, so their agreement shows little. RPBE has no dispersion, so it binds large fragments too weakly, to the slab and to each other. A star marks what is adsorbed. Energies are electronic, with no zero-point energy unless they say so. PET-MAD ran with D3 dispersion. The slab is Ru100, with its lowest 50 atoms held, in a cell of 1.59 nm² by 25 Å, with a dipole correction. Its k-mesh is 2×2 shifted for structures and 3×3 shifted for energies, which are extrapolated from a Gaussian smearing of 0.2 eV. Each energy had a search for lower electronic states. rev-vdW-DF2's also tested for a magnet, and the other methods have spin only where it found one. In a bond or a structure the slab's atoms are marked (s) and the layer's (l), and z is from the slab's highest atom under the layer alone. Atoms count as bonded within 1.22 times the sum of their covalent radii plus 0.1 Å, and hollows of different stacking aren't told apart. Wavenumbers are with the slab held still, so by the reduced mass the stretch of a bond to one of its atoms is too low, by up to about half where that atom is much the lighter. The layer is held still too, so the stretch of a heavy atom's bond to one of its light atoms can be several times too low. The layer's copies are spectators, and whatever the equation names is added to them. Every structure has that same count, which stay whole on the slab but are arranged anew, and its energy is taken against the layer alone, as its own search arranged it, which needn't be the lowest way. What is added can squeeze the spectators into the rest of a small cell, which can cost more than on a wide face at this coverage. Only a metal atom that is added, bare or in a complex, may bond to spectators, and not if one of its ligands is their like. Any other bond to one counts as another species, and so as another step. Whether such a layer would form, or last at a process's temperature, isn't tested here.", "the_layer_alone_in_rev-vdW-DF2": {"copies_by_their_bonds": {"C to 2 Ru (×4); H to 1 Ru (×4)": 1, "C to 1 Ru (×4); H to 1 Ru (×2)": 1}}, "known_errors": ["Against 9 binding energies of H, O and small molecules on Ru, Rh and Ir, derived from measurements, the mean absolute error was 0.33 eV (29% of the mean size) in rev-vdW-DF2, 0.49 (43%) in r²SCAN+rVV10, 0.33 (29%) in optB88-vdW and 0.29 (25%) in RPBE. In rev-vdW-DF2, all of them were too strong. RPBE's error is mostly that of NH₃ and two alkanes, which it binds too weakly or not at all. In rev-vdW-DF2, 7 differences between them of over 0.2 eV (0.61 on average) were 25% off, and 100% had the right sign. So rev-vdW-DF2 missed our pass mark (0.2 eV and 25%, with differences under 50% off and 85% right in sign). Trends between faces are barely tested. No measured case had a halogen, a precursor or a large ligand, or was on Mo or a compound.", "That check is of clean faces. Among spectators only two values were checked, water's binding among O on Ru and CO's barrier to burning among O on Rh (with 0.44 of a layer, against the measured 0.5), and the mean absolute error was 0.18 eV (20% of the mean size) in rev-vdW-DF2, 0.33 (37%) in r²SCAN+rVV10, 0.18 (21%) in optB88-vdW and 0.27 (30%) in RPBE. These are too few for a pass.", "A lower arrangement may exist. A fragment that is no step's reactant has seldom had such a start.", "Of 161 random states and tops on covered faces, a search twice as long from another seed found one lower by over 0.1 eV for 29 (18%), by 1.12 eV at most, and only a higher one for 25. It found one for 1 of the 2 that had none.", "In 14 random cases with no spin in the narrower cells, VASP's r²SCAN+rVV10 gave the saddles' heights over their two ends within 0.008 eV of this program's on average (1.0% of their mean size), and 0.04 eV at worst."], "search": "The learned potential PET-MAD relaxed 73 starts, and then 32 changes to the lowest. Some were set aside, as a spectator broke up (8 starts). Another learned potential relaxed the lowest again. DFT relaxed 4 of the proposed structures.", "reaction": "2 CH4(g) + H2O(g) → CH3CH2O* + 2.5 H2(g)", "its_energy_eV": {"covered": {"rev-vdW-DF2": 0.88, "r²SCAN+rVV10": 0.92, "optB88-vdW": 0.76, "RPBE": 2.04, "range": "1.28 eV, 111% of their mean size (0.16 eV without RPBE)", "signs": "agree"}, "clean": {"rev-vdW-DF2": 0.7, "r²SCAN+rVV10": 0.72, "optB88-vdW": 0.62, "RPBE": 1.83}}, "rise_from_the_clean_face_eV": {"rev-vdW-DF2": 0.18, "r²SCAN+rVV10": 0.2, "optB88-vdW": 0.14, "RPBE": 0.21, "range": "0.07 eV, 38% of their mean size (0.06 eV without RPBE)", "signs": "agree"}, "in_rev-vdW-DF2": {"bonded": "O to 3 Ru", "bonded_on_the_clean_face": "O to 3 Ru", "bonds_to_the_slab_Å": {"O8–Ru(s)": [2.15, 2.15, 2.16]}, "own_bonds_Å": {"C1–H2": 1.1, "C1–H3": 1.1, "C1–H4": 1.1, "C1–C5": 1.51, "C5–H6": 1.1, "C5–H7": 1.1, "C5–O8": 1.44}, "bader_charge_e": -0.51, "bader_charges_e": {"C1": 0.01, "H2": 0.01, "H3": -0.01, "H4": 0.0, "C5": 0.47, "H6": 0.01, "H7": 0.01, "O8": -1.03}, "work_function_eV": {"the_layer_alone": 3.68, "with_it": 3.43}, "wavenumbers_cm-1": "51 68 93 194 227 285 329 488 788 853 992 1071 1121 1244 1319 1348 1419 1428 1444 2914 2924 2954 2996 3001", "to_the_nearest_spectators_Å": ["H4–H(l) 3.01", "H2–H(l) 3.15"], "structure_Å": "C1 0.00 0.00 2.99; H2 -0.01 1.04 2.64; H3 0.02 -0.01 4.09; H4 -0.93 -0.49 2.65; C5 1.21 -0.73 2.45; H6 2.15 -0.24 2.75; H7 1.24 -1.78 2.77; O8 1.20 -0.73 1.00; Ru(s) -0.17 -1.53 -0.45; Ru(s) 1.19 0.85 -0.45; Ru(s) 2.56 -1.54 -0.45; H(l) -3.23 -2.13 1.63; H(l) -2.86 2.32 2.16"}, "notes": ["Some of the clean face's values are from a cell of another width."], "run_times": ["a search for a fragment's layers with the learned potential PET-MAD (260 atoms): 7,534 s on 16 vCPUs (AMD EPYC).", "anneals by molecular dynamics, and relaxations with a learned potential, and not DFT (140 atoms): 61 s on one shared H100.", "relaxations with a learned potential, and not DFT, 2 runs (140 to 148 atoms): 1 s each on one shared H100.", "rev-vdW-DF2 relaxation of a slab in our DFT code, 8 runs (140 to 148 atoms): 218 to 560 s each on 16 vCPUs (AMD EPYC, Intel Xeon).", "rev-vdW-DF2 single point on a slab in our DFT code, with a search for lower electronic states, 3 runs (140 to 148 atoms): 154 to 1,884 s each on 16 vCPUs (AMD EPYC, Intel Xeon).", "a search for a fragment's poses with the learned potential PET-MAD (108 atoms): 538 s on 16 vCPUs (AMD EPYC).", "a search for a fragment's poses among spectators with the learned potential PET-MAD (148 atoms): 490 s on 16 vCPUs (AMD EPYC).", "r²SCAN+rVV10 single point on a slab in our DFT code, with a search for lower electronic states, 2 runs (140 to 148 atoms): 584 to 619 s each on 16 vCPUs (AMD EPYC).", "optB88-vdW single point on a slab in our DFT code, with a search for lower electronic states, 2 runs (140 to 148 atoms): 140 to 165 s each on 16 vCPUs (AMD EPYC).", "RPBE single point on a slab in our DFT code, with a search for lower electronic states, 2 runs (140 to 148 atoms): 105 to 106 s each on 16 vCPUs (AMD EPYC).", "rev-vdW-DF2 force constants of an adsorbate by finite differences in our DFT code, 2 runs (148 atoms): 1,384 to 2,063 s each on 16 vCPUs (Intel Xeon)."]}